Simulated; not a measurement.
{"formula": "Ba(OH)I", "space_group": "Pnma", "property": "point defect", "of": {"defect": "O vacancy"}, "method": {"name": "r²SCAN+rVV10 supercell at one k-point, searched from several starting structures in PBEsol, relaxed in VASP, given its energies by single points in our DFT code, corrected for its size, and set against HSE06's band edges", "program": "VASP 6.6.1 for the supercells' structures, with our DFT code for their energies, our DFT code for the band edges and the permittivity, and pydefect 0.10.1 for the correction", "known_error": "Seven anion vacancies' levels were 0.6 eV from measured ones on average; formation energies were 0.5 eV off for Schottky and Frenkel pairs, nearly all in halides, and a like calculation of neutral oxygen vacancies was 0.8 eV off. All those tests but the oxygen vacancies' had VASP's energies for the supercells, and not our DFT code's. The cells weren't relaxed again in our DFT code, which would usually change the energies only slightly."}, "notes": ["Charges from +2 to −2 were calculated, in a supercell of 64 atoms whose images lie 12.0 Å apart. There, at one mean-value k-point, away from Γ, VASP relaxed eleven defect structures with PBEsol, and then, with r²SCAN+rVV10, the best at each charge that the defect held. A relaxation stops, often at its first step in the second functional, once it is predicted to gain under 4 meV more in the first or 8 meV in the second, and that gain is counted. One that runs out of steps may have up to 50 meV left. The size correction (after Kumagai and Oba) uses a static permittivity of 7.2 to 9.9 by axis.", "The remaining notes are on the crystal's structure and ground state.", "The gap in r²SCAN+rVV10 is typically 20 to 30% too narrow, by our tests.", "With spin–orbit coupling a gap in r²SCAN+rVV10 is usually too narrow, so it needn't be nearer the real one than the gap without."], "caution": "Some of these results are doubtful; see the notes after them.", "structure": {"cell": {"a": 7.981, "b": 4.481, "c": 11.002}, "sites": [["Ba", "4c", 0.1884, 0.25, 0.0813], ["O", "4c", 0.3676, 0.25, 0.4646], ["H", "4c", 0.285, 0.25, 0.4005], ["I", "4c", 0.4695, 0.25, 0.8195]], "relaxed_in": "r²SCAN+rVV10", "starting_structure": "a calculated one from the Materials Project"}, "values": {"host_band_gap_eV": 5.27, "stable_charges": [2, 0], "transition_levels": [{"charges": "+2/0", "above_valence_band_eV": 1.45, "below_conduction_band_eV": 3.82}], "formation_energy_with_fermi_level_at_valence_band_top_eV": {"+2": -1.5, "+1": 0.52, "0": 1.4, "-1": 7.05}, "formation_energy_with_fermi_level_in_mid_gap_eV": 1.4, "growth_for_these_energies": {"favours_the_defect": "most", "chemical_potentials_from_elements_at_0_K_eV": {"O": -2.81}, "in_equilibrium_with": ["H₂ gas at 1000 K and 1 bar", "solid Ba₂OI₂ from the Materials Project"]}, "opposite_growth": {"chemical_potentials_from_elements_at_0_K_eV": {"O": -1.27}, "in_equilibrium_with": ["I₂ gas at 1000 K and 1 bar", "solid Ba(OH)₂ from the Materials Project", "solid Ba₅I₂O₁₂ from the Materials Project"], "adds_to_formation_energy_eV": 1.55}}, "ground_state": {"method": "r²SCAN+rVV10", "program": "our DFT code", "energy_above_hull_meV_per_atom": 0, "magnetic_order": "none"}, "notes_on_the_results": {"notes": ["Aligned by the mean electrostatic potential, HSE06's valence-band top lies 0.43 eV below r²SCAN+rVV10's, and its conduction-band bottom 0.15 eV above r²SCAN+rVV10's, whose gap is 4.70 eV with the supercell's settings. These values leave out spin–orbit coupling, which narrows the ground state's gap by 0.28 eV. Unless it is said below, a deep level stays put while those edges move, so its depth changes by that edge's shift.", "The formation energies and levels are from single points in our DFT code with r²SCAN+rVV10, at the same k-point, on the structures that VASP relaxed: the perfect cell's and the defect's at charges of +2, +1, 0, −1 and −2. The elements' energies are our DFT code's too, as the chemical potentials are. The structures, the spins and the orbitals that decide which states count are VASP's. So are r²SCAN's own gap and band edges above.", "The level (+2/0) takes more than one electron at once (negative U), and there the charge +1 lies 0.58 eV higher. No negative state was found to be stable in the gap (though the crossing (0/−1) lies only 0.38 eV inside the conduction band).", "At a charge of +2, one H atom nearby moves 2.1 Å away from the site, and then has 2 I at 1.92 Å. At a charge of 0, one H atom nearby moves 1.0 Å, into the empty site, and then has 3 Ba at 2.55 to 2.66 Å.", "With the Fermi level at the valence-band top, the formation energy is 13.08 eV at a charge of −2. By these runs that charge is never stable, and in a larger cell the defect may not keep it.", "H₂, I₂ and O₂ are taken as no richer than at 1000 K and 1 bar, and all else is at 0 K. With the Fermi level less than 0.75 eV above the valence-band top its energy is below zero, so it would form until it had pushed the Fermi level back.", "At a charge of −1, where it isn't stable, the last carriers may be the band's own, which only so small a cell holds near the defect. At a charge of 0 it has in effect become H on O's site beside a vacancy of H. No barrier to that change was calculated, so a plain vacancy may persist, with other levels. Only the nearest neighbours are listed, so longer bonds may be left out. HSE06 often makes so wide a gap too narrow, by a few tenths of an eV or, in the widest, by over 2 eV, so levels may lie further from one edge or both than is given, and one just inside the true gap may be missed. The edges' error also passes into the formation energies of charged states, and of those with a shallow or localised carrier."]}, "run_times": {"this_property": ["Our DFT code, r²SCAN single point, 2 runs (16 atoms): 10 s (30 k-points) and 23 s (108 k-points) on 4 vCPUs (AMD EPYC).", "Our DFT code, r²SCAN single point with band energies (16 atoms, 30 k-points, bands at 66 k-points): 23 s on 16 vCPUs (Intel Xeon).", "Our DFT code, r²SCAN single point with band energies, 2 runs (16 atoms, 30 k-points): 13 s (bands at 6 k-points) and 14 s (bands at 9 k-points) on 4 vCPUs (AMD EPYC).", "Our DFT code, HSE06 single point with band energies (16 atoms, 20 k-points, bands at 2 k-points): 66 s on 16 vCPUs (AMD EPYC).", "Our DFT code, r²SCAN single point with band energies (16 atoms, 72 k-points, bands at 4 k-points): 18 s on 4 vCPUs (Intel Xeon).", "Our DFT code, r²SCAN DFPT Γ-point phonons, permittivity and Born charges with their ground state (16 atoms, 30 k-points, further k-points of its own for the field's response): 44 s on 16 vCPUs (AMD EPYC).", "pydefect, finite-size charge corrections, 13 runs: 2 to 4 s each on 4 vCPUs, summing to 36 s.", "Our DFT code, r²SCAN+rVV10 single point, 6 runs (1 k-point): from 46 s (63 atoms) to 90 s (63 atoms, spin-polarised, charged cell) on 4 vCPUs (Intel Xeon), summing to 7.0 min.", "Our DFT code, r²SCAN+rVV10 single point with band energies (16 atoms, 72 k-points, bands at 4 k-points): 48 s on 4 vCPUs (Intel Xeon).", "Its runs, timed or not, include those on the perfect crystal, and any on an element, but not those behind its hull of competing phases."]}}